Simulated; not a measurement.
{"formula": "TiFe2Pd6", "space_group": "Fmmm", "property": "relaxed structure and formation energy", "method": {"name": "r²SCAN", "program": "dft", "known_error": "On magnetic metals in our tests, it missed measured formation enthalpies by 0.08 eV per atom and volumes by 2% on average. Its competing phases and elements may have used any of our builds. Put on one zero, their energies agreed within 0.13 meV per atom in nine of ten, but about one magnetic run in fifty ended in another state."}, "notes": ["A learned potential took the relaxation's first steps, and DFT finished it. No distortion of lower symmetry was looked for, except any that an order of spins or orbitals brings, so the crystal may be unstable against one.", "The hull is built from a list of measured and predicted phases of these elements, in the same method. Most of those were relaxed by a learned potential and then loosely by DFT, which in a few left the potential's cell as it was.", "In our tests the cohesive energies of 22 transition metals missed by 0.4 eV per atom on average, and a compound carries its elements' errors in proportion.", "The states at the Fermi level are averaged over about 0.1 eV.", "A label such as Pd1 counts that element's sites, in the structure's order.", "The formation energy is relative to ω-Ti (lower in r²SCAN than its usual form), ferromagnetic bcc Fe and fcc Pd (ferromagnetic in r²SCAN, unlike the real metal; the moments lower that metal by about 10 meV per Pd atom).", "Our list of phases has no other structure of this formula, so none was compared.", "r²SCAN puts the magnetic metals Cr, Fe and Co too low in energy beside many of their compounds, so one that has been made can seem unstable, most of all where that element is among its competing phases. In our tests, the formation energies of CoSb, Co₂P, Zr₂Co, HfCo₂, FeGe, FeSi and Cr₃Si lay about 0.1 to 0.2 eV per atom above measured ones, but those of Pt's alloys with Cr or Fe (CrPt₃, FePt, FePt₃ and Fe₃Pt) lay about as far below.", "r²SCAN can give a metal moments that are too large, or that the real one lacks, and can choose the wrong order."], "caution": "Some of these results are doubtful; see the notes after them.", "structure": {"cell": {"a": 4.399, "b": 9.09, "c": 13.17}, "sites": [["Ti", "4a", 0, 0, 0], ["Fe", "8i", 0, 0, 0.3322], ["Pd", "8h", 0, 0.3455, 0], ["Pd", "16m", 0, 0.1539, 0.1662]], "relaxed_in": "r²SCAN", "before_relaxation": {"source": "a calculated one from the Alexandria database", "space_group": "Fmmm", "cell": {"a": 4.466, "b": 9.002, "c": 13.362}, "sites": [["Ti", "4a", 0, 0, 0], ["Fe", "8i", 0, 0, 0.332], ["Pd", "8h", 0, 0.3449, 0], ["Pd", "16m", 0, 0.1552, 0.166]]}}, "values": {"formation_energy_eV_per_atom": -0.309, "energy_above_hull_meV_per_atom": 65, "cohesive_energy_eV_per_atom": 4.6, "band_gap_eV": 0.0, "states_at_fermi_level_per_eV_per_atom": 0.5, "unenhanced_sommerfeld_coefficient_mJ_per_K2_per_mol_of_atoms": 1.17, "density_g_per_cm3": 10.06, "volume_Å3_per_atom": 14.63, "magnetic_order": "ferromagnetic", "kind_of_order_is_decided_in_this_method": false, "net_moment_μB_per_formula_unit": 7.2, "dimensions_of_bonding": 3, "is_polar": false, "nearest_neighbours_Å": {"Fe–Pd": 2.59, "Ti–Pd": 2.6}, "neighbours": {"Ti": "10 Pd (4 at 2.60, 4 at 2.61 and 2 at 3.14 Å) and 4 Fe at 3.12 Å", "Fe": "10 Pd (8 at 2.59 to 2.62 and 2 at 3.15 Å), 2 Fe at 3.09 Å and 2 Ti at 3.12 Å", "Pd1": "3 Ti (2 at 2.61 and 1 at 3.14 Å), 2 Fe at 2.62 Å and 9 Pd (4 at 2.80, 1 at 2.81 and 4 at 3.10 Å)", "Pd2": "4 Fe (1 at 2.59, 2 at 2.61 and 1 at 3.15 Å), 1 Ti at 2.60 Å and 9 Pd at 2.80 to 3.12 Å"}, "lowest_mixture_of_other_formulas": [{"formula": "FePd2", "space_group": "I4/mmm", "share_of_atoms": 0.467, "formation_energy_eV_per_atom": -0.161, "structure_is_from": "Alexandria"}, {"formula": "TiPd3", "space_group": "P6_3/mmc", "share_of_atoms": 0.444, "formation_energy_eV_per_atom": -0.658, "structure_is_from": "the Materials Project"}, {"formula": "Fe3Pd", "space_group": "P4/nmm", "share_of_atoms": 0.089, "formation_energy_eV_per_atom": -0.07, "structure_is_from": "our own calculations"}], "energy_above_that_mixture_meV_per_atom": 65}, "notes_on_the_results": {"notes": ["The magnetic order is undecided, since the lowest states are too close to rank with confidence."]}, "run_times": {"relaxation_and_ground_state": ["The learned potential PET-OMat, first guess at the structure, which DFT may not use (9 atoms): 9 s on 4 vCPUs (AMD EPYC).", "r²SCAN single point (9 atoms, 75 k-points, spin-polarised): 21 s on 4 vCPUs (AMD EPYC).", "r²SCAN relaxation, 4 runs (spin-polarised): from 19 s (9 atoms, 324 k-points, 6 steps) to 83 s (18 atoms, 160 k-points, 9 steps) on 16 vCPUs (AMD EPYC), summing to 4.2 min.", "r²SCAN single point, 4 runs (9 atoms, light settings): from 11 s (240 k-points) to 21 s (240 k-points, spin-polarised) on 4 vCPUs (AMD EPYC), summing to 67 s.", "r²SCAN single point, 12 runs (spin-polarised): from 7 s (18 atoms, 120 k-points, light settings) to 43 s (18 atoms, 324 k-points) on 16 vCPUs (AMD EPYC), summing to 4.0 min.", "r²SCAN single point with band energies (9 atoms, 648 k-points, bands at 259 k-points, spin-polarised): 26 s on 16 vCPUs (AMD EPYC).", "Together these used 2.4 vCPU-hours."]}}